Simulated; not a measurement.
{"formula": "CuV2S4", "space_group": "Fd-3m", "property": "core-level shift in X-ray photoemission", "of": {"line": "S 2p", "reference": "2H-TaS₂, in space group 194"}, "method": {"name": "r²SCAN without spin–orbit coupling, with a core electron lifted to the Fermi level on one atom in a supercell of 56 atoms, and the valence electrons relaxed (ΔSCF). Our own script subtracts the reference crystal's result", "program": "VASP 6.6.1", "known_error": "Our only tests on magnets were ten lines of Fe, Co, Ni, NiO, Co₃Sn₂S₂, CuBi₂O₄ and VN (to which r²SCAN gives moments), of which divalent Cu's lay 1.5 eV below the measured one, and the others from 0.7 below to 0.4 above, while in ionic oxides without moments most lines were about 1 eV too high."}, "notes": ["A positive shift is a higher binding energy than the reference's. The initial-state part is from the level's depth in the ground state, and the screening part is positive where the hole is screened less well than in the reference. Satellites, vibrations and surfaces are left out.", "The level's depth is from the crystal's own cell, and the screening part from two runs of the supercell with the same settings, with the hole and without. There the hole's atom is a species of its own, and the others may have softer PAW files.", "The reference was calculated at its measured structure.", "The remaining notes are on the crystal's structure and ground state.", "A real form can lie above another if it is made at high pressure or temperature. DFT can also misrank two forms, as r²SCAN puts rutile above anatase, and hcp Co above bcc.", "Without a U, r²SCAN can turn an insulating sulfide or selenide with moments into a metal, as r²SCAN did GaV₄S₈ in our tests, though most such metals had no gap in HSE06 either.", "r²SCAN can give a metal moments that are too large, or that the real one lacks, and can choose the wrong order."], "caution": "The crystal's structure or ground state is in some doubt; see the notes after the results.", "structure": {"origin_choice": 2, "cell": {"a": 9.857}, "sites": [["Cu", "8a", 0.125, 0.125, 0.125], ["V", "16d", 0.5, 0.5, 0.5], ["S", "32e", 0.2557, 0.2557, 0.2557]], "relaxed_in": "r²SCAN", "starting_structure": "a calculated one from the Materials Project"}, "values": {"binding_energy_from_the_fermi_level_eV": 160.92, "binding_energy_shift_eV": 0.11, "initial_state_part_eV": 0.36, "screening_part_eV": -0.25, "counted_from": "the Fermi level", "reference_counted_from": "the Fermi level"}, "ground_state": {"method": "r²SCAN", "program": "our DFT code", "energy_above_hull_meV_per_atom": 20, "magnetic_order": "ferromagnetic"}, "notes_on_the_results": {"notes": ["The spins were started in the crystal's ferromagnetic order. The reference, 2H-TaS₂, is calculated with no moments allowed, so any shift includes what the moments themselves do.", "The remaining notes are on the crystal's structure and ground state.", "Another structure of this formula, one from the Materials Project in space group F-43m, lies 7 meV per atom below the crystal.", "The V ions lie on a symmetry axis and, by a rough count from the net moment, may have their d level partly filled, and no run started from a Jahn–Teller distortion that alternates from ion to ion. So r²SCAN could have missed a gap that needs such a distortion, or an order of the orbitals or charges."]}, "run_times": {"this_property": ["VASP, r²SCAN ground state with its core levels, 2 runs: 26 s (6 atoms, 900 k-points) and 4.2 min (14 atoms, 7×7×7 k-mesh, spin-polarised) on 16 vCPUs.", "VASP, r²SCAN ΔSCF core-level binding energy from a ground state and a core-hole run, 2 runs: 13 min (54 atoms, 48 k-points) and 32 min (56 atoms, 32 k-points, spin-polarised) on 16 vCPUs.", "Together these used 13 vCPU-hours.", "Its runs, timed or not, include those on its reference."]}}